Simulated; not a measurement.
{"formula": "BaIn2Ga4", "space_group": "Immm", "property": "optical response and colour of a metal", "method": {"name": "r²SCAN", "program": "dft", "known_error": "In our tests on 21 metals, its reflectance near 633 nm missed the measured one by 4 percentage points in the median, but by 19 to 28 in copper, TiN and AuAl₂, and in an earlier test by 38 in VN."}, "notes": ["The spectrum is that of independent particles, without local fields or spin–orbit coupling. The free electrons' damping isn't calculated, but taken as 0.1 eV. The transitions between bands are smeared by 0.1 eV, and their lifetimes, which would smooth peaks and dips, are left out.", "A reflectance is a flat surface's at normal incidence, and the colour is that of its mirror reflection in daylight. They and ε are means over polarisations. The film is free-standing and has that mean ε, and the sunlight is AM1.5G. The sphere is far smaller than the wavelength, and a value for a range is a mean over photon energy.", "The lowest plasmon is taken as the first energy at which ε₁ rises through zero with an ε₂ under 2, or under 5 if that zero is sharp. The strongest peak of energy loss can lie far higher. Over 8 eV ε₁ often grazes zero, so the plasmon can be many eV wide, and another zero could have counted. Its energy hasn't been tested against measurement."], "values": {"unscreened_plasma_energy_of_free_electrons_eV": 4.73, "least_unscreened_plasma_energy_over_polarisations_eV": 3.26, "polarisation_of_plasmon_and_onset": "along b", "lowest_plasmon_eV": 11.88, "interband_onset_eV": null, "reflectance_percent": {"450 nm": 65, "550 nm": 66, "633 nm": 65, "650 nm": 64}, "permittivity_at_633_nm": {"ε1": -3.7, "ε2": 34}, "interband_ε2": {"0.5 eV": 24, "0.75 eV": 23, "1 eV": 35, "1.25 eV": 40, "1.5 eV": 35, "2 eV": 33, "3 eV": 15, "5 eV": 4.6}, "plasmonic_quality_−ε1/ε2_at_633_nm": 0.11, "colour_CIELAB": {"L*": 85, "a*": -1, "b*": 1, "C*": 1}, "sunlight_absorbed_by_an_opaque_piece_percent": 36, "daylight_through_a_10_nm_film_percent": 14, "width_of_hyperbolic_range_eV": 0.0, "absorption_of_a_small_sphere_in_water_um2_per_um3": {"400 to 700 nm": 12, "700 to 1350 nm": 3.5}, "mean_interband_ε2_from_800_to_2500_nm": 32}, "structure": {"cell": {"a": 4.427, "b": 4.662, "c": 16.507}, "sites": [["Ba", "2a", 0, 0, 0], ["In", "4j", 0.5, 0, 0.1793], ["Ga", "4i", 0, 0, 0.4207], ["Ga", "4j", 0.5, 0, 0.3399]], "relaxed_in": "r²SCAN", "starting_structure": "a calculated one from the Alexandria database"}, "ground_state": {"method": "r²SCAN", "program": "dft", "energy_above_hull_meV_per_atom": 41, "magnetic_order": "none"}, "notes_on_the_results": {"notes": ["The free electrons' plasma energy is 4.73 eV (5.2 along a, 5.4 along b and 3.3 along c). The plasmon is given for light polarised along b, where the crystal conducts best. That polarisation's ε₁ first rises through zero at 1.36 eV, but with an ε₂ of 32 that is too damped to count as a plasmon. The lowest zero that is sharp, or has little loss, is the plasmon at 11.88 eV.", "Up to 8 eV, the mean ε₂ of the transitions between bands has a local peak of 41 at 1.2 eV. For light polarised along b, the ε₂ of the transitions between bands is already over 1 at 0.3 eV, the lowest energy that is looked at, so no onset is given. A clear window, in which it stays under 1 just above the plasmon, is looked for only where the plasmon lies under 5 eV.", "At 633 nm, by axis, ε is −8.1 + 32i along a, −8.9 + 29i along b and 5.9 + 42i along c. Depending on the polarisation, it reflects 66% along a, 65% along b and 63% along c, a contrast of 3 points.", "The absorption of a small sphere of it in water has no strong, clear peak between 0.5 and 5 eV, but rises to 100 μm² per μm³ by 5 eV. The sphere's plasmon needs ε₁ near −3.5 and a small ε₂.", "From 0.53 eV to 2.05 eV, ε₁ is negative for one polarisation and positive for another. But to count as hyperbolic it has to be larger in size than ε₂ in both, and no such range is 0.05 eV wide. Within that stretch it comes nearest at 0.73 eV, where ε is −13 + 25i along a, −18 + 33i along b and 14 + 28i along c."]}, "run_times": {"this_property": ["r²SCAN single point with independent-particle optics (7 atoms, 336 k-points, 84-point k-mesh for the optics, 98 bands, k·p interpolation between the k-points): 50 s on 4 vCPUs (AMD EPYC)."]}}